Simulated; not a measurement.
{"formula": "K2CaHgSb2", "space_group": "Ibam", "property": "Mössbauer parameters", "of": {"nucleus": "121Sb"}, "method": {"name": "r²SCAN+rVV10", "program": "dft", "known_error": "In our tests its isomer shifts missed 16 measured ones by 0.5 mm/s on average, and its quadrupole couplings missed 83 measured ones of various elements, three of them Sb's, by 10% in the median."}, "notes": ["The parameters are for atoms at rest. Velocities are for the γ ray of 37.13 keV. The coupling is eQVzz, for the ground level's tabulated quadrupole moment Q of −543 mb (Stone, IAEA, INDC(NDS)-0833, 2021).", "The isomer shift is against InSb, from the density at the nucleus by a straight line that is fitted to the measured shifts of 16 sites. In our tests that line put InSb itself at +0.47 mm/s, and not at zero. How well it ranks similar crystals hasn't been tested.", "Spin–orbit coupling is left out, which can move the gradients at and beside Hg and Sb. In our tests it moved some heavy elements' by next to nothing, and Bi's in Bi₂Se₃ by over half.", "The remaining notes are on the crystal's structure and ground state.", "Without spin–orbit coupling, a narrow gap in r²SCAN+rVV10 of a compound of Sb, Te, Hg or Tl can be too wide as well as too narrow."], "structure": {"cell": {"a": 6.973, "b": 16.344, "c": 7.265}, "sites": [["K", "8j", 0.2291, 0.3252, 0], ["Ca", "4a", 0, 0, 0.25], ["Hg", "4b", 0.5, 0, 0.25], ["Sb", "8j", 0.239, 0.6056, 0]], "relaxed_in": "r²SCAN+rVV10", "starting_structure": "a calculated one from the Alexandria database"}, "values": {"sites": {"Sb": {"isomer_shift_mm_per_s": 0.56, "quadrupole_coupling_mm_per_s": 11.34, "Vzz_1e21_V_per_m2": -25.9, "asymmetry": 0.44, "Vzz_axis": "at 90° to its shortest bond (to Hg)"}}}, "ground_state": {"method": "r²SCAN+rVV10", "program": "dft", "energy_above_hull_meV_per_atom": 34, "magnetic_order": "none"}, "notes_on_the_results": {"notes": ["By Löwdin's projections, Sb's valence shell holds 1.73 s and 4.43 p electrons, of which the p orbital along the axis of Vzz holds 1.59 electrons, and the two across it 1.42 each on average. These counts move charge from anions to cations, so they compare only between sites with like neighbours, and to about 0.03 electron. In our tests an imbalance of under 0.2 electron followed the gradient poorly. In a few test crystals an s electron was worth about −19 mm/s of shift, and a p electron +1."]}, "run_times": {"this_property": ["r²SCAN+rVV10 single point with electric field gradients (12 atoms, 120 k-points): 70 s on 4 vCPUs (Intel Xeon).", "r²SCAN+rVV10 single point (12 atoms, 120 k-points): 63 s on 4 vCPUs (Intel Xeon).", "Together these used 8.9 vCPU-minutes."]}}